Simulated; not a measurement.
{"formula": "HfVAl", "space_group": "Imma", "property": "relaxed structure and formation energy", "method": {"name": "r²SCAN", "program": "dft", "known_error": "On magnetic metals in our tests, it missed measured formation enthalpies by 0.08 eV per atom and volumes by 2% on average. Its competing phases and elements may have used any of our builds. Put on one zero, their energies agreed within 0.13 meV per atom in nine of ten, but about one magnetic run in fifty ended in another state."}, "notes": ["A learned potential took the relaxation's first steps, and DFT finished it. No distortion of lower symmetry was looked for, except any that an order of spins or orbitals brings, so the crystal may be unstable against one.", "The values with spin–orbit coupling rest on a further run, with no atom moved and the spins started along c. All the others leave it out.", "The hull is built from a list of measured and predicted phases of these elements, in the same method. Most of those were relaxed by a learned potential and then loosely by DFT, which in a few left the potential's cell as it was.", "In our tests the cohesive energies of 22 transition metals missed by 0.4 eV per atom on average, and a compound carries its elements' errors in proportion.", "The states at the Fermi level are averaged over about 0.1 eV.", "The formation energy is relative to hcp Hf, bcc V and fcc Al.", "r²SCAN can give a metal moments that are too large, or that the real one lacks, and can choose the wrong order.", "r²SCAN's large moments on V made several metals' volumes over 5% too large in our tests."], "structure": {"cell": {"a": 5.237, "b": 5.282, "c": 7.549}, "sites": [["Hf", "4e", 0, 0.25, 0.6154], ["V", "4c", 0.25, 0.25, 0.25], ["Al", "4a", 0, 0, 0]], "relaxed_in": "r²SCAN", "before_relaxation": {"source": "a calculated one from the Alexandria database", "space_group": "Imma", "cell": {"a": 5.059, "b": 5.316, "c": 7.592}, "sites": [["Hf", "4e", 0, 0.25, 0.6175], ["V", "4c", 0.25, 0.25, 0.25], ["Al", "4a", 0, 0, 0]]}}, "values": {"formation_energy_eV_per_atom": -0.339, "energy_above_hull_meV_per_atom": 16, "cohesive_energy_eV_per_atom": 5.21, "band_gap_eV": 0.0, "states_at_fermi_level_per_eV_per_atom": 0.77, "unenhanced_sommerfeld_coefficient_mJ_per_K2_per_mol_of_atoms": 1.82, "density_g_per_cm3": 8.16, "volume_Å3_per_atom": 17.4, "magnetic_order": "antiferromagnetic", "kind_of_order_is_decided_in_this_method": true, "net_moment_μB_per_formula_unit": 0.0, "formation_energy_with_spin_orbit_eV_per_atom": -0.342, "band_gap_with_spin_orbit_eV": 0.0, "states_at_fermi_level_with_spin_orbit_per_eV_per_atom": 0.76, "dimensions_of_bonding": 3, "is_polar": false, "nearest_neighbours_Å": {"V–V": 2.62, "Al–Al": 2.64, "Hf–V": 3.05}, "neighbours": {"Hf": "6 V (2 at 3.05 and 4 at 3.12 Å), 6 Al (4 at 3.06 and 2 at 3.19 Å) and 4 Hf (2 at 3.16 and 2 at 3.31 Å)", "V": "2 V at 2.62 Å, 4 Al at 2.65 Å and 6 Hf (2 at 3.05 and 4 at 3.12 Å) [icosahedron]", "Al": "2 Al at 2.64 Å, 4 V at 2.65 Å and 6 Hf (4 at 3.06 and 2 at 3.19 Å) [icosahedron]"}, "lowest_mixture_of_other_formulas": [{"formula": "Hf4Al3", "space_group": "P6/mmm", "share_of_atoms": 0.518, "formation_energy_eV_per_atom": -0.446, "structure_is_from": "the Materials Project"}, {"formula": "V3Al", "space_group": "Fm-3m", "share_of_atoms": 0.444, "formation_energy_eV_per_atom": -0.278, "structure_is_from": "our own calculations"}, {"formula": "Hf", "share_of_atoms": 0.037}], "energy_above_that_mixture_meV_per_atom": 16}, "notes_on_the_results": {"notes": ["Another structure of this formula, one built by analogy with a form of HfMnAl, in space group Amm2, lies 20 meV per atom above the crystal."]}, "run_times": {"relaxation_and_ground_state": ["The learned potential PET-OMat, first guess at the structure, which DFT may not use (6 atoms): 7 s on 4 vCPUs (AMD EPYC).", "r²SCAN single point, 7 runs (6 atoms): from 7 s (8×8×8 k-mesh, light settings) to 16 s (432 k-points, spin-polarised, light settings) on 4 vCPUs (AMD EPYC), summing to 90 s.", "r²SCAN single point, 15 runs (spin-polarised): from 9 s (6 atoms, 8×8×8 k-mesh, light settings) to 63 s (12 atoms, 256 k-points, light settings) on 16 vCPUs (AMD EPYC), summing to 5.4 min.", "r²SCAN relaxation, 4 runs (spin-polarised, 6 steps): from 16 s (6 atoms, 384 k-points) to 27 s (12 atoms, 200 k-points) on 16 vCPUs (AMD EPYC), summing to 83 s.", "r²SCAN single point with band energies (12 atoms, 420 k-points, bands at 205 k-points, spin-polarised): 29 s on 16 vCPUs (AMD EPYC).", "r²SCAN single point with density of states (12 atoms, 96 k-points, 768-point k-mesh for the density of states, spin-polarised): 20 s on 16 vCPUs (AMD EPYC).", "r²SCAN+SOC single point with density of states (12 atoms, 96 k-points, 768-point k-mesh for the density of states): 79 s on 16 vCPUs (AMD EPYC).", "Together these used 2.5 vCPU-hours."]}}